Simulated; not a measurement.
{"material": "amorphous SiO₂/largely crystalline HfO₂ with an oxide layer of 75% Tb and 25% Mg", "family": "dipole layers between amorphous silica and largely crystalline hafnia", "design": {"dopant": "Tb", "codopant": "Mg", "share": 25}, "added_cations_1e14_per_cm2": {"Mg": 1.81, "Tb": 5.44}, "method": "Learned potentials made this structure. NEP89 quenched the two films, and PET-MAD relaxed them, and then, with every mass set to 25 u, melted the middle of the stack at 5000 K, held it at 3200 K for 4.5 ps, cooled it to 1400 K in 9 ps and then to 100 K, and relaxed it. r²SCAN in our DFT code at 500 eV (PAW, Γ point, dipole correction) then relaxed it for up to 12 steps, towards 0.12 eV/Å. Atoms tagged 0 stayed where the potentials put them, and those tagged 2 moved as one body. The undoped stacks' and crystalline oxides' values were calculated beforehand in our DFT code, with the same PAW files. A threshold shift is the vacuum step of a blank, which is the same stack with a layer of HfO₂, less this stack's. The learned potential is poor for open 4f shells, so it melted Y in place of Tb, and only the DFT relaxation tells the two apart. There Tb is trivalent, with its 4f electrons held in the core, so their levels are left out of the gap.", "check_against_measurements": "This method missed its check: for six elements, differences between mean shifts were 0.32 V off, where 0.25 was allowed and predicting no change gives 0.44. That supports a large change's direction, and not its size. The other quantities are unchecked. No measured shift was compared for Tb.", "limits": "There is no silicon channel, gate metal or fixed charge, and the layer was put at the interface by hand. The potentials have no explicit long-range electrostatics. PET-MAD's energies favour large dipoles more than r²SCAN's do, so it probably exaggerates differences between layers. The slab's free faces can set its gap. The melt's height is fixed by an assumed volume for each oxide, which the added thickness mostly repeats.", "note": "This is one small glass. Its step scatters from glass to glass by 0.6 to 1.2 V, depending on the layer, so only the mean of many is a prediction. A state's shares are as our DFT code divides it among the atoms, and another division would give other shares.", "caution": "Some of these results are doubtful; see the notes after them.", "zero_of_the_shifts": "The blank only adds HfO₂ to HfO₂, which should shift nothing, yet its vacuum step lies 0.26 ± 0.05 V from that of the stack with no layer, for an unknown cause. So the zero of these shifts is unsure by about that much, and those from the blank were mostly more negative than the measured ones.", "threshold_shift_of_all_cells_V": {"mean": -0.389, "standard_error": 0.071, "cells": 128, "mean_from_the_stack_with_no_layer": -0.124}, "r2SCAN": {"vacuum_step_hafnia_less_silica_eV": -2.0, "slab_gap_eV": 3.586, "highest_filled_state_shares": {"O": 0.95, "Si": 0.04, "Hf": 0.0, "Tb": 0.0, "Mg": 0.01}, "lowest_empty_state_shares": {"O": 0.45, "Si": 0.0, "Hf": 0.55, "Tb": 0.0, "Mg": 0.0}, "threshold_shift_V": -0.003, "largest_force_left_eV_per_angstrom": 0.114, "dopants": {"Mg": {"effective_coordination_number": 4.0, "oxygen_bond_angstrom": 2.014, "share_of_its_oxygens_on_Si": 0.62, "share_of_its_oxygens_on_Hf": 0.25}, "Tb": {"effective_coordination_number": 5.3, "oxygen_bond_angstrom": 2.295, "share_of_its_oxygens_on_Si": 0.71, "share_of_its_oxygens_on_Hf": 0.38}}, "Si_O_Si_bridges": 38, "oxygens_on_one_Si": 20, "O_O_bonds": 0}, "structure_from_the_learned_potentials": {"cell_angstrom": [10.5, 10.5, 30.0], "elements": "O O Si O Si Si Si O O O O Si O O O O O O O Si O Si O Si O Si Si O O Si O Si O O O O O Si O O Si O Si Si O O Si O O O O Si Si O O O Si O Si O O O O O O O O Si O Si Si O Hf O O Hf O Hf O O Hf O Hf O O O O O Hf Hf O O Hf O O O O Hf O O Hf O O O O O O O Hf Hf O O O O Hf O Hf O Hf Hf O O Hf Hf Hf O O Hf O O Hf O Hf O O O O Hf O Hf O O O O O O Tb O O O O Tb O Tb O Tb Tb Tb Mg O Mg O O", "tags": "0111000110110110100101010110110110111100010001011111101100011000100111012211111112222121122112112121121111221221212222211222112122222111221121211111111111111111111", "positions_angstrom": [[1.367, 3.552, 9.405], [9.231, 5.137, 12.57], [6.884, 4.873, 9.94], [3.12, 6.768, 15.565], [2.68, 0.043, 7.61], [1.785, 3.06, 7.909], [7.221, 2.867, 6.294], [3.389, 0.546, 12.05], [6.544, 9.597, 11.93], [1.906, 1.447, 7.842], [5.045, 8.407, 13.518], [3.727, 7.978, 12.697], [5.672, 4.278, 8.997], [8.669, 1.037, 16.556], [2.883, 4.311, 14.699], [3.459, 10.0, 8.956], [5.416, 2.04, 11.241], [0.466, 3.497, 6.984], [2.461, 7.602, 8.935], [0.281, 1.014, 14.728], [6.526, 1.433, 5.892], [6.488, 9.14, 13.491], [8.234, 2.994, 7.646], [7.695, 10.023, 10.885], [9.153, 5.465, 6.916], [3.708, 5.676, 14.482], [6.378, 8.511, 18.178], [6.089, 9.77, 7.126], [7.967, 1.092, 11.042], [2.144, 10.407, 12.824], [8.081, 5.749, 9.234], [0.033, 8.927, 11.214], [1.207, 5.015, 11.594], [5.876, 3.805, 6.506], [10.184, 10.02, 14.576], [4.576, 2.176, 13.754], [6.365, 5.651, 11.247], [1.491, 3.49, 11.048], [10.291, 7.312, 8.229], [7.688, 7.738, 7.704], [4.943, 3.433, 7.817], [0.81, 1.23, 16.289], [8.811, 6.591, 8.037], [9.366, 3.856, 6.764], [3.839, 0.305, 6.462], [3.75, 8.308, 11.112], [5.399, 0.698, 6.859], [3.026, 3.096, 11.57], [0.414, 2.495, 11.623], [3.418, 6.435, 13.029], [2.55, 8.918, 13.427], [0.187, 5.918, 12.462], [6.992, 2.341, 11.361], [5.242, 8.067, 8.916], [8.957, 9.156, 11.327], [2.848, 0.047, 18.757], [3.756, 8.474, 9.488], [8.5, 3.417, 5.374], [6.584, 8.789, 8.294], [7.616, 3.499, 10.443], [0.504, 6.109, 14.039], [1.533, 9.385, 7.313], [3.312, 3.668, 7.607], [7.314, 9.8, 9.343], [7.666, 7.972, 17.302], [0.505, 9.265, 9.706], [5.182, 1.82, 8.049], [10.024, 1.462, 17.329], [7.394, 2.782, 12.869], [4.085, 2.035, 12.184], [1.046, 8.33, 8.492], [6.726, 10.429, 14.491], [8.394, 9.705, 23.092], [4.896, 0.64, 24.619], [10.079, 3.106, 17.533], [1.323, 9.27, 18.585], [8.232, 5.227, 17.393], [4.565, 3.679, 18.381], [0.258, 7.789, 19.53], [6.73, 9.952, 18.782], [10.295, 1.128, 20.706], [10.142, 5.572, 22.81], [1.39, 4.453, 23.096], [3.144, 0.317, 22.807], [3.143, 5.564, 22.801], [2.912, 7.674, 19.271], [10.144, 0.322, 22.799], [10.443, 0.581, 18.672], [1.27, 3.741, 19.16], [6.644, 7.04, 24.192], [1.392, 0.639, 24.62], [7.536, 2.156, 19.08], [3.828, 7.321, 17.431], [1.39, 3.081, 24.57], [5.333, 5.518, 14.592], [10.177, 8.765, 17.092], [4.889, 3.082, 24.574], [8.429, 3.902, 19.022], [3.142, 3.038, 22.614], [2.63, 3.088, 17.706], [6.62, 0.787, 20.192], [8.391, 5.892, 24.626], [1.817, 0.962, 14.053], [1.758, 2.262, 20.394], [3.069, 4.813, 19.378], [0.118, 6.245, 16.561], [10.143, 8.295, 22.613], [6.643, 8.294, 22.609], [6.658, 6.102, 20.495], [10.144, 7.042, 24.198], [4.893, 5.891, 24.615], [6.423, 4.56, 19.289], [10.144, 3.046, 22.612], [8.34, 7.152, 19.883], [3.144, 7.037, 24.188], [3.143, 8.29, 22.605], [10.145, 1.789, 24.194], [6.645, 0.321, 22.802], [6.644, 1.787, 24.197], [3.269, 0.835, 20.431], [8.408, 4.918, 21.001], [8.395, 0.639, 24.62], [1.393, 9.704, 23.091], [3.144, 1.787, 24.198], [10.003, 6.409, 20.796], [4.923, 10.265, 21.018], [8.393, 8.334, 24.565], [3.066, 6.306, 20.685], [4.893, 8.332, 24.563], [8.395, 3.081, 24.567], [4.893, 4.449, 23.095], [6.644, 5.568, 22.804], [8.394, 4.456, 23.097], [10.22, 5.304, 19.093], [5.209, 2.909, 16.543], [8.465, 0.245, 20.987], [1.396, 8.332, 24.564], [4.895, 9.703, 23.091], [1.327, 10.182, 20.926], [9.412, 7.016, 17.948], [1.396, 5.891, 24.621], [1.312, 5.305, 21.056], [6.638, 3.042, 22.616], [9.957, 2.948, 20.015], [4.772, 5.511, 17.402], [4.788, 2.09, 19.732], [9.758, 4.513, 15.594], [7.668, 4.305, 14.995], [9.993, 2.384, 14.352], [4.835, 5.625, 21.17], [2.264, 8.61, 16.976], [7.127, 5.774, 13.222], [0.802, 10.087, 12.035], [8.403, 9.493, 15.784], [5.771, 7.438, 19.239], [1.08, 7.84, 15.33], [3.143, 2.477, 15.59], [6.627, 2.224, 14.838], [9.385, 3.082, 12.533], [5.222, 8.618, 17.039], [6.398, 5.123, 16.322], [0.258, 7.419, 11.761], [7.563, 8.004, 13.98]]}, "structure_after_r2SCAN": {"cell_angstrom": [10.5, 10.5, 30.0], "elements": "O O Si O Si Si Si O O O O Si O O O O O O O Si O Si O Si O Si Si O O Si O Si O O O O O Si O O Si O Si Si O O Si O O O O Si Si O O O Si O Si O O O O O O O O Si O Si Si O Hf O O Hf O Hf O O Hf O Hf O O O O O Hf Hf O O Hf O O O O Hf O O Hf O O O O O O O Hf Hf O O O O Hf O Hf O Hf Hf O O Hf Hf Hf O O Hf O O Hf O Hf O O O O Hf O Hf O O O O O O Tb O O O O Tb O Tb O Tb Tb Tb Mg O Mg O O", "tags": "0111000110110110100101010110110110111100010001011111101100011000100111012211111112222121122112112121121111221221212222211222112122222111221121211111111111111111111", "positions_angstrom": [[1.367, 3.552, 9.405], [9.199, 5.315, 12.589], [6.874, 4.89, 9.929], [2.983, 7.02, 15.516], [2.68, 0.043, 7.61], [1.785, 3.06, 7.909], [7.221, 2.867, 6.294], [3.334, 0.734, 12.023], [6.465, 9.585, 11.857], [1.906, 1.447, 7.842], [4.931, 8.587, 13.536], [3.629, 8.16, 12.692], [5.672, 4.278, 8.997], [8.488, 1.402, 16.411], [2.813, 4.523, 14.689], [3.459, 10.0, 8.956], [5.38, 2.165, 11.253], [0.466, 3.497, 6.984], [2.461, 7.602, 8.935], [0.208, 1.277, 14.645], [6.526, 1.433, 5.892], [6.383, 9.288, 13.45], [8.234, 2.994, 7.646], [7.653, 10.055, 10.881], [9.153, 5.465, 6.916], [3.593, 5.907, 14.464], [6.199, 8.921, 18.042], [6.089, 9.77, 7.126], [7.89, 1.122, 11.081], [2.068, 10.62, 12.776], [8.081, 5.749, 9.234], [0.013, 9.045, 11.215], [1.138, 5.154, 11.505], [5.876, 3.805, 6.506], [10.089, 10.294, 14.478], [4.516, 2.371, 13.757], [6.318, 5.693, 11.2], [1.483, 3.609, 11.04], [10.291, 7.312, 8.229], [7.688, 7.738, 7.704], [4.943, 3.433, 7.817], [0.661, 1.493, 16.233], [8.811, 6.591, 8.037], [9.366, 3.856, 6.764], [3.839, 0.305, 6.462], [3.722, 8.424, 11.108], [5.399, 0.698, 6.859], [3.024, 3.296, 11.575], [0.43, 2.626, 11.676], [3.284, 6.624, 13.001], [2.461, 9.128, 13.385], [0.18, 6.05, 12.45], [6.962, 2.404, 11.389], [5.242, 8.067, 8.916], [8.931, 9.215, 11.338], [2.642, 0.462, 18.628], [3.756, 8.474, 9.488], [8.5, 3.417, 5.374], [6.584, 8.789, 8.294], [7.626, 3.535, 10.457], [0.518, 6.204, 14.024], [1.533, 9.385, 7.313], [3.312, 3.668, 7.607], [7.314, 9.8, 9.343], [7.506, 8.357, 17.226], [0.505, 9.265, 9.706], [5.182, 1.82, 8.049], [9.844, 1.814, 17.211], [7.376, 2.883, 12.875], [4.05, 2.21, 12.19], [1.046, 8.33, 8.492], [6.626, 10.632, 14.355], [8.191, 10.291, 23.009], [4.693, 1.227, 24.536], [9.934, 3.45, 17.417], [1.175, 9.623, 18.414], [8.068, 5.592, 17.298], [4.386, 4.082, 18.288], [0.101, 8.179, 19.413], [6.519, 10.369, 18.65], [10.095, 1.52, 20.563], [9.938, 6.159, 22.727], [1.186, 5.04, 23.013], [2.941, 0.903, 22.724], [2.939, 6.151, 22.718], [2.74, 8.099, 19.148], [9.941, 0.908, 22.716], [10.215, 0.937, 18.563], [1.092, 4.139, 19.05], [6.44, 7.627, 24.109], [1.188, 1.225, 24.537], [7.36, 2.556, 18.97], [3.701, 7.686, 17.334], [1.186, 3.668, 24.487], [5.219, 5.782, 14.546], [10.051, 9.107, 16.983], [4.685, 3.669, 24.491], [8.246, 4.305, 18.936], [2.938, 3.625, 22.531], [2.461, 3.466, 17.632], [6.418, 1.197, 20.068], [8.188, 6.479, 24.543], [1.75, 1.163, 14.017], [1.576, 2.683, 20.293], [2.869, 5.252, 19.256], [-0.056, 6.596, 16.459], [9.939, 8.882, 22.53], [6.439, 8.88, 22.526], [6.463, 6.527, 20.368], [9.94, 7.629, 24.115], [4.69, 6.478, 24.532], [6.243, 4.962, 19.216], [9.941, 3.632, 22.529], [8.154, 7.57, 19.767], [2.94, 7.624, 24.106], [2.94, 8.877, 22.522], [9.941, 2.376, 24.111], [6.441, 0.908, 22.719], [6.441, 2.374, 24.114], [3.067, 1.251, 20.305], [8.219, 5.373, 20.907], [8.191, 1.226, 24.537], [1.19, 10.291, 23.008], [2.94, 2.374, 24.115], [9.809, 6.843, 20.681], [4.727, 10.711, 20.922], [8.189, 8.921, 24.482], [2.865, 6.731, 20.564], [4.689, 8.919, 24.48], [8.192, 3.667, 24.485], [4.689, 5.036, 23.012], [6.441, 6.155, 22.721], [8.19, 5.043, 23.014], [10.034, 5.696, 18.994], [5.073, 3.233, 16.531], [8.253, 0.658, 20.895], [1.192, 8.919, 24.481], [4.691, 10.29, 23.008], [1.149, 10.645, 20.856], [9.249, 7.374, 17.831], [1.192, 6.478, 24.538], [1.12, 5.758, 20.971], [6.435, 3.629, 22.534], [9.774, 3.345, 19.914], [4.657, 5.883, 17.313], [4.608, 2.497, 19.638], [9.67, 4.808, 15.444], [7.54, 4.542, 14.94], [9.956, 2.663, 14.292], [4.634, 6.066, 21.05], [2.144, 8.966, 16.827], [7.036, 5.977, 13.175], [0.743, 10.275, 11.968], [8.289, 9.799, 15.674], [5.57, 7.853, 19.097], [0.961, 8.119, 15.197], [3.037, 2.676, 15.581], [6.566, 2.443, 14.87], [9.343, 3.268, 12.454], [5.061, 9.011, 16.882], [6.271, 5.424, 16.244], [0.287, 7.578, 11.837], [7.466, 8.182, 13.986]]}, "notes_on_the_results": {"known_limit": "Where our DFT code holds a lanthanide's 4f shell in the core, it uses pslibrary's PAW files with an added f projector. That projector was set by agreement with VASP, so a repeat in VASP isn't wholly independent. "}, "run_times": ["melt and quench of 2 cells with the learned potential PET-MAD, 64 runs (163 atoms): 2,876 to 5,284 s each on 4 vCPUs (AMD EPYC, Intel Xeon).", "r²SCAN relaxation in our DFT code, 128 runs (163 atoms): 132 to 1,214 s each on 16 vCPUs (AMD EPYC, Intel Xeon).", "HSE06 single point in our DFT code, 4 runs (163 atoms): 536 to 1,090 s each on 16 vCPUs (AMD EPYC, Intel Xeon)."]}